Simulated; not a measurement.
{"formula": "Ca4PrO(BO3)3", "space_group": "Cm", "property": "relaxed structure and ground state", "method": {"name": "r²SCAN+D4", "program": "our DFT code", "in_general": "The crystal is relaxed with density functional theory in our DFT code, a plane-wave PAW code, using r²SCAN+D4, with spin. That is r²SCAN, a meta-GGA functional, with the D4 correction for dispersion forces. DFT starts from a learned potential's guess (PET-MAD or PET-OMat) where that lies near the starting structure, and from the starting structure too where the guess goes far. A few collinear magnetic orders are tried wherever a moment survives, and the relaxation keeps the starting symmetry unless such an order lowers it. All this is at 0 K, for perfectly ordered crystals, without zero-point energy, spin–orbit coupling or a Hubbard U. D4 adds an attraction between pairs of atoms, whose strength goes by their elements, their numbers of neighbours and their estimated charges, and a term for triples. For many elements the pairs' strength can change abruptly with the number of neighbours, which put steps of up to 40 meV per atom in the energies of their measured crystals as we scaled the cells. Such steps turned up with Be, Na, Mg, K, Ca, Cr, Mn, Fe, Co, Ni, Rb, Sr, Tc, Ru, Pd, In, Sn, Cs, Ba, Eu, Re, Os, Tl and Pb, though seldom with some of them. Smaller ones, of up to about 7 meV per atom, also turned up with some of the other elements, most often Mo and W.", "caveats": ["Holding 4f in the core leaves false steps in formation energy. Beyond La's own error against measurement, our sesquioxides in plain r²SCAN are bound too weakly by 0.4 eV for each Pr, 0.25 for Nd and 0.1 for Sm, and too strongly by up to 0.1 for Tb to Er and 0.2 for Tm.", "The steps are smaller in alloys. The energy above competing phases mostly cancels these steps. A frozen 4f shell overstates the lanthanides' contraction. In our r²SCAN tests against measured cells, insulators' volumes were typically 2% too large with Pr or Nd and 1 to 2% too small with Dy to Tm, against 0.5% too large with Y, La or Lu.", "Pr's filled 4f level can really lie above the anions' bands, and narrow the gap greatly. Pr₂O₃'s measured optical gap is 3.9 eV (quoted by Boust et al., arXiv:2110.00400), while in our test HSE06 gave 5.3 with that shell frozen.", "Our PAW files hold the 4f electrons of Pr in the core, as those of a trivalent ion, so its 4f moments and levels are left out unless a method treats that shell by name."]}, "notes": ["Pr is calculated as trivalent, with its 4f electrons held in the core, so their moment and levels are left out. Its PAW file is pslibrary's, regenerated by Quantum ESPRESSO 7.5's atomic code with an added f projector that was set by agreement with VASP.", "The dispersion term of r²SCAN+D4 can change abruptly with an atom's number of neighbours. As we scaled measured crystals' cells, this put steps of up to 25 meV per atom in the energies of some with Ca. We didn't check this crystal or its elements' references for such a step. One could make its cell and energy wrong."], "values": {"volume_Å3_per_atom": 12.73, "density_g_per_cm3": 3.58, "formation_energy_eV_per_atom": -3.226, "band_gap_eV": 5.03, "least_direct_gap_eV": 5.03, "magnetic_order_without_4f_moments": "none"}, "structure": {"cell": {"a": 8.118, "b": 15.957, "c": 3.608, "beta": 101.38}, "sites": [["Ca", "4b", 0, 0.1138, 0], ["Ca", "4b", 0.1276, 0.3182, 0.3358], ["Pr", "2a", 0.3547, 0, 0.6656], ["B", "2a", 0.74, 0, 0.3753], ["B", "4b", 0.3126, 0.1952, 0.7578], ["O", "2a", 0.1739, 0, 0.0836], ["O", "2a", 0.567, 0, 0.2757], ["O", "4b", 0.1588, 0.8308, 0.5584], ["O", "4b", 0.3253, 0.4249, 0.4248], ["O", "4b", 0.3243, 0.2699, 0.9496], ["O", "4b", 0.4544, 0.1466, 0.7602]], "relaxed_in": "r²SCAN+D4", "starting_structure": "a measured one from the Crystallography Open Database", "before_relaxation": {"space_group": "Cm", "cell": {"a": 8.177, "b": 16.157, "c": 3.629, "beta": 101.4}, "sites": [["Ca", "4b", 0, 0.1137, 0], ["Ca", "4b", 0.1243, 0.3187, 0.3302], ["Pr", "2a", 0.3552, 0, 0.6677], ["B", "2a", 0.7386, 0, 0.3763], ["B", "4b", 0.3105, 0.1943, 0.755], ["O", "2a", 0.1802, 0, 0.0821], ["O", "2a", 0.5646, 0, 0.2779], ["O", "4b", 0.1572, 0.8301, 0.5591], ["O", "4b", 0.3236, 0.4261, 0.4243], ["O", "4b", 0.3249, 0.2696, 0.948], ["O", "4b", 0.4513, 0.1459, 0.7547]]}}, "measured": ["Measured at an unlisted temperature: a = 8.177 Å, b = 16.157 Å, c = 3.629 Å and β = 101.40° (Yu et al., CrystEngComm, 2013; COD 7209847). The relaxed volume is 2.5% smaller. In the measured cell, the relaxed fractional coordinates put every atom within 0.06 Å of its measured place."], "notes_on_the_results": {"notes": ["Relaxed Ca₄PrO(BO₃)₃: space group Cm, 18 atoms in the primitive cell, 12.73 Å³ per atom, 3.58 g/cm³", "Neighbours: Ca1 has 6 O at 2.28 to 2.41 Å [CaO₆ octahedron, angles 80 to 100°]. Ca2 has 8 O (6 at 2.32 to 2.58 and 2 at 2.94 Å). Pr has 6 O at 2.30 to 2.51 Å [PrO₆ octahedron, angles 74 to 105°; 2 more O at 3.12 Å]. B1 and B2 have 3 O at 1.37 to 1.39 Å. O1 has 2 Ca at 2.28 Å and 2 Pr at 2.30 and 2.31 Å. O2 has 1 B at 1.38 Å, 2 Pr at 2.43 and 2.51 Å and 2 Ca at 2.94 Å. O3 and O4 have 1 B at 1.38 Å and 3 Ca at 2.32 to 2.51 Å. O5 has 1 B at 1.37 Å and 4 Ca (3 at 2.33 to 2.58 and 1 at 2.94 Å). O6 has 1 B at 1.39 Å, 2 Ca at 2.34 Å and 1 Pr at 2.48 Å. The shortest Ca–B distance is 2.74 Å, Ca–Ca 3.56 Å, Pr–Pr 3.61 Å and Ca–Pr 3.80 Å.", "Formation energy: −3.226 eV per atom, from fcc Ca (space group Fm-3m), double hcp Pr (space group P6_3/mmc), α-rhombohedral B (space group R-3m) and O₂ molecules.", "Holding 4f in the core leaves false steps in formation energy. Beyond La's own error against measurement, our sesquioxides in plain r²SCAN are bound too weakly by 0.4 eV for each Pr, 0.25 for Nd and 0.1 for Sm, and too strongly by up to 0.1 for Tb to Er and 0.2 for Tm. Gd's and Lu's, with 4f in the valence, are 0.15 and 0.2 too weak on that scale. The steps are smaller in alloys. The energy above competing phases mostly cancels these steps. A frozen 4f shell overstates the lanthanides' contraction. In our r²SCAN tests against measured cells, insulators' volumes were typically 2% too large with Pr or Nd and 1 to 2% too small with Dy to Tm, against 0.5% too large with Y, La or Lu. Pr's filled 4f level can really lie above the anions' bands, and narrow the gap greatly. Pr₂O₃'s measured optical gap is 3.9 eV (quoted by Boust et al., arXiv:2110.00400), while in our test HSE06 gave 5.3 with that shell frozen.", "Magnetism: no moments survive from a start with parallel spins. Pr's 4f moment is left out, since its 4f electrons are held in the core.", "Band gap (r²SCAN+D4): 5.03 eV, direct, at Γ. The conduction bands are as low at a point near k = (0.43, 0.08, 0), to within 0.01 eV. Here k is in the reciprocal axes of the conventional cell."]}, "run_times": {"this_calculation": ["The learned potential PET-OMat, first guess at the structure, which DFT may not use (18 atoms): 13 s on 4 vCPUs (AMD EPYC).", "Our DFT code, r²SCAN+D4 single point (18 atoms, 48 k-points, spin-polarised): 22 s on 4 vCPUs (AMD EPYC).", "Our DFT code, r²SCAN+D4 single point (18 atoms, 192 k-points): 12 s on 16 vCPUs (AMD EPYC).", "Our DFT code, r²SCAN+D4 relaxation (18 atoms, 48 k-points, 6 steps): 8 s on 16 vCPUs (AMD EPYC).", "Our DFT code, r²SCAN+D4 single point with band energies (18 atoms, 48 k-points, bands at 94 k-points): 18 s on 16 vCPUs (AMD EPYC).", "Our DFT code, r²SCAN+D4 single point with band energies, 2 runs (18 atoms, 48 k-points): 12 s (bands at 15 k-points) and 14 s (bands at 21 k-points) on 4 vCPUs (AMD EPYC).", "Together these used 14 vCPU-minutes."]}}